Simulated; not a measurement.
{"formula": "MgV4O8", "space_group": "Pm", "property": "spontaneous polarisation and its reversal", "method": {"name": "r²SCAN+U (U = 1 eV on V), by the Berry phase along a path from a relaxed non-polar structure, at 0 K", "program": "The DFT code, with our own scripts for that structure, the path, the branch and the barrier", "known_error": "In our tests on 22 ferroelectric phases, the polarisation at 0 K was typically 28% from the one measured at finite temperature and usually too high, by half or more in all five with barriers under 5 meV per atom. At worst it was 6.6 times the measured one in SrBi₂Ta₂O₉ and 3.5 times in Sn₂P₂S₆, or 1.9 and 2.3 times other published values, which we took up only after seeing those misses. No measurement tests the barrier or the field."}, "notes": ["The polarisation is the change from the reference, a non-polar structure halfway to the reversed crystal, on the one branch that the Berry phase follows over 6 points of a path from there to the crystal, which are interpolated and not relaxed. It is the charge that this route carries, and one that moves other atoms, or turns whole molecules, can give another size or the opposite sign.", "The components add as vectors along the cell's oblique axes, and so aren't projections.", "The reference is the top of the path. Another route could be easier.", "References were sought only in the crystal's primitive cell. An antipolar order that needs a larger cell wasn't tried, and could lie far lower, even below the crystal.", "The remaining notes are on the crystal's structure and ground state.", "In our tests on oxides, the gap in r²SCAN with a U missed measured ones by 0.5 eV on average, and was about as often too wide as too narrow.", "r²SCAN+U can choose the wrong magnetic order, or give one to a crystal that really has none."], "caution": "Some of these results are doubtful; see the notes after them.", "structure": {"cell": {"a": 5.079, "b": 3.005, "c": 9.021, "beta": 89.36}, "sites": [["Mg", "1a", 0, 0, 0], ["V", "1a", 0.0001, 0, 0.3075], ["V", "1a", 0.6039, 0, 0.7773], ["V", "1b", 0.1146, 0.5, 0.5756], ["V", "1b", 0.5065, 0.5, 0.08], ["O", "1a", 0.2525, 0, 0.4465], ["O", "1a", 0.3714, 0, 0.9533], ["O", "1a", 0.71, 0, 0.1727], ["O", "1a", 0.9385, 0, 0.6717], ["O", "1b", 0.1506, 0.5, 0.1717], ["O", "1b", 0.4157, 0.5, 0.6862], ["O", "1b", 0.7829, 0.5, 0.9134], ["O", "1b", 0.8606, 0.5, 0.4178]], "relaxed_in": "r²SCAN+U (U = 1 eV on V)", "starting_structure": "a calculated one from the Materials Project"}, "values": {"spontaneous_polarisation_μC_per_cm2": 30.5, "switching_barrier_upper_bound_meV_per_atom": 39.3, "polar_well_depth_upper_bound_meV_per_atom": null, "ideal_switching_field_upper_bound_MV_per_cm": null, "its_components_along_the_axes_μC_per_cm2": {"a": -8.9, "c": 29.3}, "quanta_between_branches_μC_per_cm2": {"a": 59.1, "c": 105}, "shifts_along_the_polarisation_Å": {"Mg": 0.7, "V1": 0.1, "V2": 0.09, "V3": 0.12, "V4": -0.08, "O1": 0.13, "O2": 0.03, "O3": -0.15, "O4": -0.13, "O5": 0.05, "O6": 0.14, "O7": -0.01, "O8": -0.07}, "reference_band_gap_eV": 0.56, "reference_energy_above_the_crystal_meV_per_atom": null, "reference_structure": {"space_group": "P-1", "cell": {"a": 3.023, "b": 5.278, "c": 8.534, "alpha": 87.21, "beta": 88.76, "gamma": 86.94}, "sites": [["Mg", "1a", 0, 0, 0], ["V", "2i", 0.243, 0.5565, 0.8399], ["V", "2i", 0.2826, 0.9174, 0.3633], ["O", "2i", 0.2208, 0.9212, 0.7652], ["O", "2i", 0.2295, 0.1887, 0.5017], ["O", "2i", 0.241, 0.6251, 0.2565], ["O", "2i", 0.2846, 0.3088, 0.02]]}}, "ground_state": {"method": "r²SCAN+U", "program": "dft", "energy_above_hull_meV_per_atom": 81, "magnetic_order": "ferromagnetic"}, "notes_on_the_results": {"notes": ["Relaxed with its symmetry held, the reference came out 39.3 meV per atom above the crystal. It is given with its own axes, origin and order of sites.", "The shifts of the crystal's sites run from the reference to the crystal, and are measured from the mean of the O atoms. The largest shift in any direction is 1.03 Å, of Mg.", "The ideal field, which is too unsure to be given as a value, came out as 32.4 MV/cm, from the path's steepest slope of the energy against the polarisation, with the whole crystal turning over at once. Real crystals switch at far lower fields, by moving the walls between domains, if they don't break down first.", "The path has a gap at every point that was calculated.", "With a U this crystal's electrons have several states, which weren't searched again in the reference. That could therefore lie lower, so its energy, the well's depth and the field aren't given as values. Where a reference slides back into the crystal, it is relaxed again from a symmetric filling of the orbitals, which can leave it tens of meV per atom too high.", "The remaining notes are on the crystal's structure and ground state.", "Another structure of this formula, one from the Materials Project in space group C2/m, lies 14 meV per atom below the crystal."]}, "run_times": {"this_property": ["r²SCAN+U relaxation, 2 runs (13 atoms, 144 k-points, spin-polarised): 25 s (2 steps) and 50 s (10 steps) on 16 vCPUs.", "r²SCAN+U single point (13 atoms, 288 k-points, spin-polarised): 28 s on 16 vCPUs (AMD EPYC).", "r²SCAN+U single point with band energies, 3 runs (13 atoms, 288 k-points, spin-polarised): from 38 s (bands at 30 k-points) to 53 s (bands at 467 k-points) on 16 vCPUs (AMD EPYC), summing to 2.2 min.", "r²SCAN+U single point with Berry-phase polarisation, 6 runs (13 atoms, 240 k-points, spin-polarised): 16 to 34 s each on 16 vCPUs (AMD EPYC), summing to 2.5 min.", "Together these used 1.7 vCPU-hours."]}}